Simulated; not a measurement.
{"formula": "CsB3O5", "space_group": "P2_12_12_1", "property": "the gap and the moments in a hybrid functional", "method": {"name": "a hybrid functional, starting from the crystal as relaxed in r²SCAN", "program": "dft", "settings": {"hybrid": "B3LYP"}, "run_in": "B3LYP", "as_run": ["The DFT code calculated the crystal as relaxed in r²SCAN, with no atom moved, in B3LYP, which has 20% exact exchange at every range, with parameters fitted to molecules."], "in_general": "Bands and any moments are made self-consistent in the hybrid from the ground state's magnetic order, with atoms held and without spin–orbit coupling. The less a crystal screens, the more exact exchange it needs. In our tests against 125 nonmagnetic solids' measured gaps, HSE06 was mostly nearer where PBE0 gave under 5 eV, which averaged 0.5 too wide. PBE0 was nearer above. Beyond 6.5 eV both fell short. The DFT code gives the levels and the moments, and our own scripts find the band edges among them."}, "notes": ["The DFT code calculated the crystal as relaxed in r²SCAN, with no atom moved, in B3LYP, which has 20% exact exchange at every range, with parameters fitted to molecules."], "values": {"band_gap_by_B3LYP_in_eV": 7.5}, "structure": {"cell": {"a": 6.047, "b": 8.48, "c": 9.599}, "sites": [["Cs", "4a", 0.0072, 0.2359, 0.1326], ["B", "4a", 0.0306, 0.9255, 0.8038], ["B", "4a", 0.071, 0.1472, 0.6445], ["B", "4a", 0.2364, 0.6275, 0.033], ["O", "4a", 0.0447, 0.7697, 0.7745], ["O", "4a", 0.0891, 0.5619, 0.944], ["O", "4a", 0.1277, 0.4804, 0.6026], ["O", "4a", 0.1682, 0.03, 0.7387], ["O", "4a", 0.2502, 0.2159, 0.5608]], "relaxed_in": "r²SCAN", "starting_structure": "a measured one from the Crystallography Open Database"}, "notes_on_the_results": {"notes": ["Band gap (B3LYP): 7.50 eV, indirect, from a point near k = (0, 0.23, 0) to Γ. At their nearest, the two edges' k-points lie 0.17 Å⁻¹ apart. The least direct gap is 7.53 eV, at Γ. r²SCAN's own gap is 6.13 eV, and its least direct gap is 6.15 eV. Here k is in the reciprocal axes of the conventional cell."]}, "run_times": {"this_calculation": ["B3LYP single point with band energies (36 atoms, 12 k-points, bands at 7 k-points): 83 s on 16 vCPUs (Intel Xeon)."]}}